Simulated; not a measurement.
{"material": "amorphous Sc₀.₈Al₀.₂O₁.₅ on Ge", "family": "amorphous insulators on silicon, germanium and other cubic channels", "design": {"channel": "Ge", "host": "Sc", "guest": "Al", "share": 0.2, "nitrogen": 0}, "what": "one periodic stack of amorphous Sc₀.₈Al₀.₂O₁.₅ and Ge(001), with two interfaces", "formula": "Al11Sc43Ge88O97", "method": "A stack is periodic, with two abrupt interfaces on Ge(001), and has no native oxide, interlayer, hydrogen or fixed charge. The insulator has just enough extra anions to take the electrons of the faces' cut bonds. The insulator was melted and quenched between the faces by the learned potential PET-MAD, with every mass set to 25 u, under restraints that keep the channel whole, its back bonds free of anions, the anions apart and the film unpolarised. Then r²SCAN relaxed it for up to about eight steps at one k-point, with the channel's inner planes held, and lined up the two sides by the potentials at their atoms. The insulator's edges are medians over 6 cells of the glass alone, which PET-MAD quenched and r²SCAN relaxed. They are from PBE0 with 1/ε∞ of exact exchange, in one snapshot of PET-MAD's zero-point and 300 K vibrations. The channel's edges are HSE06's at r²SCAN's lattice, with the valence edge raised as spin–orbit coupling raises r²SCAN's. The code is our DFT code, but for the channel's lattice and spin–orbit shift and the glass's ε∞, which are VASP's.", "check_against_measurements": {"summary": "This method failed its check, against internal photoemission from one group on 12 channels and photoemission from seven groups on silicon. Between channels, a change in the insulator's conduction edge over the channel's valence edge was 0.68 eV off (root mean square), where 0.5 was allowed and predicting no change gives 0.70. A change of insulator was 0.69 eV off for electrons, against 0.64, and 0.87 for holes, against 0.92. Without silica, both were about twice as far off as predicting no change. Against internal photoemission, the conduction edges of insulators other than silica lay 0.5 eV too low on silicon, on average, and 0.5 eV too high on germanium. Barriers for holes were 0.7 eV too high on average, and Al₂O₃'s and HfO₂'s on silicon 0.9 to 2.3 eV too high. Nine of the alloy channels weren't compared, SiGe among them. The channel's gap, which the barrier for electrons subtracts, is unchecked, as are the density, the permittivity and the bonds.", "properties": {}}, "caveats": ["The potential feels no long-range field, and it sets where the ions near the interface end up, and so the interface's dipole. Melting eight pairs again in r²SCAN moved their mean barriers by up to 0.7 eV, and the standard errors leave that out.", "A stack has a gap if r²SCAN gives it over 0.3 eV at its one k-point. The others are averaged in, and the mean is unsound if they are the majority.", "By our own rule, a cell is partly crystallised if its cations' strongest Bragg peak is over half a perfect crystal's. Glassy ones have 0.15 to 0.4 of it, and some lie between.", "The hybrid's gaps of these glasses can miss those of real films by about 2 eV either way. Silica's is 9.9 eV against a measured 8.9 (Afanas'ev and Stesmans, 2000)."], "this_stack": {"electron_barrier_ev": 2.962, "hole_barrier_ev": 2.457, "r2scan_gap_at_one_k_point_ev": 0.971}, "mean_of_all_stacks": {"electron_barrier_ev": 2.774, "hole_barrier_ev": 2.645, "percent_with_a_gap": 90.0}, "partly_crystallised": false, "strongest_bragg_peak_of_the_cations": 0.204, "mean_atom_of_the_channel_faces": {"bonds_to_insulator_anions": 2.062, "bonds_to_insulator_cations": 0.0, "bonds_along_the_face": 0.0, "share_with_under_four_bonds": 0.0}, "largest_force_left_ev_angstrom": 0.124, "quench_ps": 13.8, "structure_from_learned_potential": {"lattice_angstrom": [[11.361, 0.0, 0.0], [0.0, 11.361, 0.0], [0.0, 0.0, 32.012]], "sites_fractional": [["Ge", 0.9992, 0.9862, 0.4378], ["Ge", 0.2825, 0.2803, 0.446], ["Ge", 0.0305, 0.5178, 0.437], ["Ge", 0.2368, 0.7231, 0.4374], ["Ge", 0.5407, 0.0053, 0.4493], ["Ge", 0.7467, 0.2273, 0.4502], ["Ge", 0.5029, 0.479, 0.4423], ["Ge", 0.786, 0.7755, 0.4428], ["Ge", 0.1424, 0.376, 0.3971], ["Ge", 0.386, 0.12, 0.4068], ["Ge", 0.134, 0.8716, 0.3956], ["Ge", 0.3905, 0.6198, 0.3986], ["Ge", 0.6378, 0.3626, 0.4011], ["Ge", 0.8807, 0.1303, 0.4], ["Ge", 0.6396, 0.8782, 0.3987], ["Ge", 0.8819, 0.6263, 0.3983], ["Ge", 0.0057, 0.2543, 0.356], ["Ge", 0.2587, 0.0063, 0.3569], ["Ge", 0.0015, 0.7515, 0.3534], ["Ge", 0.2587, 0.5049, 0.3534], ["Ge", 0.5023, 0.2464, 0.3573], ["Ge", 0.7568, 0.0066, 0.3544], ["Ge", 0.5066, 0.7549, 0.356], ["Ge", 0.751, 0.4994, 0.3567], ["Ge", 0.125, 0.125, 0.3105], ["Ge", 0.375, 0.375, 0.3105], ["Ge", 0.125, 0.625, 0.3105], ["Ge", 0.375, 0.875, 0.3105], ["Ge", 0.625, 0.125, 0.3105], ["Ge", 0.875, 0.375, 0.3105], ["Ge", 0.625, 0.625, 0.3105], ["Ge", 0.875, 0.875, 0.3105], ["Ge", 0.0, 0.0, 0.2662], ["Ge", 0.25, 0.25, 0.2662], ["Ge", 0.0, 0.5, 0.2662], ["Ge", 0.25, 0.75, 0.2662], ["Ge", 0.5, 0.0, 0.2662], ["Ge", 0.75, 0.25, 0.2662], ["Ge", 0.5, 0.5, 0.2662], ["Ge", 0.75, 0.75, 0.2662], ["Ge", 0.125, 0.375, 0.2218], ["Ge", 0.375, 0.125, 0.2218], ["Ge", 0.125, 0.875, 0.2218], ["Ge", 0.375, 0.625, 0.2218], ["Ge", 0.625, 0.375, 0.2218], ["Ge", 0.875, 0.125, 0.2218], ["Ge", 0.625, 0.875, 0.2218], ["Ge", 0.875, 0.625, 0.2218], ["Ge", 0.0, 0.25, 0.1774], ["Ge", 0.25, 0.0, 0.1774], ["Ge", 0.0, 0.75, 0.1774], ["Ge", 0.25, 0.5, 0.1774], ["Ge", 0.5, 0.25, 0.1774], ["Ge", 0.75, 0.0, 0.1774], ["Ge", 0.5, 0.75, 0.1774], ["Ge", 0.75, 0.5, 0.1774], ["Ge", 0.125, 0.125, 0.1331], ["Ge", 0.375, 0.375, 0.1331], ["Ge", 0.125, 0.625, 0.1331], ["Ge", 0.375, 0.875, 0.1331], ["Ge", 0.625, 0.125, 0.1331], ["Ge", 0.875, 0.375, 0.1331], ["Ge", 0.625, 0.625, 0.1331], ["Ge", 0.875, 0.875, 0.1331], ["Ge", 0.9998, 0.003, 0.0852], ["Ge", 0.2521, 0.2504, 0.0859], ["Ge", 0.9974, 0.5036, 0.0871], ["Ge", 0.2503, 0.7505, 0.0857], ["Ge", 0.4944, 0.0059, 0.0885], ["Ge", 0.7552, 0.2526, 0.0878], ["Ge", 0.4965, 0.5004, 0.0867], ["Ge", 0.7508, 0.7546, 0.0868], ["Ge", 0.1238, 0.3774, 0.0436], ["Ge", 0.3804, 0.1291, 0.0386], ["Ge", 0.1261, 0.879, 0.0395], ["Ge", 0.3784, 0.6272, 0.0395], ["Ge", 0.6294, 0.3771, 0.0441], ["Ge", 0.885, 0.1405, 0.0401], ["Ge", 0.6184, 0.8834, 0.0456], ["Ge", 0.8899, 0.6441, 0.0408], ["Ge", 0.0253, 0.2556, 0.9894], ["Ge", 0.2741, 0.9808, 0.9947], ["Ge", 0.0338, 0.7428, 0.9872], ["Ge", 0.2255, 0.5184, 0.9986], ["Ge", 0.5379, 0.2316, 0.9957], ["Ge", 0.7344, 0.0247, 0.0055], ["Ge", 0.4996, 0.7646, 0.9965], ["Ge", 0.7347, 0.5342, 0.0061], ["O", 0.8514, 0.556, 0.8046], ["O", 0.3778, 0.4239, 0.5828], ["Sc", 0.2315, 0.7824, 0.7651], ["Sc", 0.2511, 0.9524, 0.6889], ["Sc", 0.9424, 0.7445, 0.6778], ["O", 0.4747, 0.2444, 0.6364], ["O", 0.3842, 0.8433, 0.7917], ["Al", 0.0125, 0.0078, 0.6561], ["O", 0.3481, 0.9765, 0.6272], ["Sc", 0.2105, 0.9056, 0.5966], ["Sc", 0.3675, 0.8545, 0.913], ["O", 0.0632, 0.8037, 0.7278], ["O", 0.9953, 0.348, 0.6571], ["O", 0.8148, 0.9664, 0.5525], ["Sc", 0.5316, 0.7449, 0.7837], ["O", 0.783, 0.0147, 0.8798], ["O", 0.916, 0.305, 0.7464], ["O", 0.472, 0.9178, 0.8668], ["O", 0.0598, 0.2348, 0.867], ["Sc", 0.9099, 0.1237, 0.8577], ["O", 0.9936, 0.6222, 0.6341], ["Al", 0.5166, 0.5284, 0.8573], ["Sc", 0.2367, 0.3686, 0.5507], ["Sc", 0.6743, 0.8677, 0.5411], ["O", 0.1268, 0.6209, 0.976], ["O", 0.2529, 0.4356, 0.9517], ["Al", 0.9933, 0.5393, 0.8432], ["O", 0.0183, 0.9925, 0.8875], ["Sc", 0.1902, 0.0964, 0.53], ["O", 0.1032, 0.503, 0.7201], ["O", 0.5479, 0.6455, 0.7273], ["O", 0.6645, 0.373, 0.7815], ["O", 0.8437, 0.2683, 0.8234], ["Sc", 0.1683, 0.0996, 0.8982], ["O", 0.762, 0.5072, 0.9517], ["O", 0.8221, 0.5159, 0.5492], ["O", 0.2389, 0.337, 0.6486], ["Sc", 0.0331, 0.9804, 0.7598], ["O", 0.6725, 0.5721, 0.8649], ["O", 0.3608, 0.8521, 0.9833], ["O", 0.8905, 0.9033, 0.646], ["Al", 0.6079, 0.2649, 0.901], ["O", 0.3823, 0.1013, 0.8064], ["Al", 0.2484, 0.5989, 0.852], ["O", 0.7536, 0.7229, 0.5737], ["O", 0.2085, 0.0076, 0.7461], ["O", 0.2419, 0.9673, 0.8619], ["Sc", 0.3959, 0.6556, 0.6852], ["O", 0.0806, 0.995, 0.5669], ["O", 0.9229, 0.1285, 0.6287], ["Sc", 0.4166, 0.2576, 0.8372], ["O", 0.0505, 0.4528, 0.7988], ["O", 0.6402, 0.1242, 0.9758], ["Sc", 0.3933, 0.4135, 0.9168], ["O", 0.0599, 0.0262, 0.4865], ["O", 0.5431, 0.3683, 0.6954], ["Sc", 0.8724, 0.898, 0.9182], ["Sc", 0.3107, 0.158, 0.7523], ["Sc", 0.5164, 0.4534, 0.7514], ["O", 0.1059, 0.8489, 0.8038], ["O", 0.3592, 0.4941, 0.8585], ["O", 0.3081, 0.9774, 0.5388], ["O", 0.58, 0.5321, 0.4847], ["O", 0.2304, 0.6207, 0.7958], ["Sc", 0.1211, 0.4848, 0.6603], ["Sc", 0.398, 0.8361, 0.5281], ["O", 0.3578, 0.5043, 0.7178], ["O", 0.8048, 0.2654, 0.4979], ["Al", 0.3649, 0.9594, 0.8286], ["O", 0.9704, 0.062, 0.7074], ["O", 0.6943, 0.0594, 0.7941], ["Al", 0.7312, 0.9163, 0.7781], ["O", 0.8965, 0.4682, 0.8776], ["Sc", 0.072, 0.2385, 0.6169], ["Sc", 0.7522, 0.418, 0.837], ["Sc", 0.97, 0.7363, 0.7765], ["O", 0.2707, 0.7563, 0.5682], ["Sc", 0.6723, 0.6063, 0.5284], ["Al", 0.6392, 0.7495, 0.7019], ["Sc", 0.9694, 0.916, 0.5298], ["O", 0.527, 0.7157, 0.5531], ["O", 0.2322, 0.1986, 0.5791], ["O", 0.5349, 0.9205, 0.4966], ["Al", 0.1736, 0.686, 0.5282], ["O", 0.2724, 0.5798, 0.642], ["O", 0.1275, 0.5158, 0.8725], ["Sc", 0.7845, 0.6958, 0.8465], ["O", 0.5514, 0.1528, 0.8699], ["Sc", 0.2299, 0.4541, 0.7619], ["Sc", 0.3138, 0.1702, 0.6378], ["Sc", 0.9111, 0.3758, 0.5282], ["Sc", 0.3579, 0.5947, 0.5875], ["O", 0.2581, 0.7366, 0.8795], ["Sc", 0.1079, 0.8384, 0.8662], ["O", 0.5213, 0.7798, 0.9406], ["O", 0.2659, 0.9995, 0.9396], ["O", 0.3855, 0.3905, 0.4619], ["O", 0.2156, 0.5446, 0.5416], ["O", 0.0156, 0.7972, 0.9364], ["Sc", 0.0327, 0.2691, 0.7978], ["O", 0.9741, 0.362, 0.9507], ["O", 0.1481, 0.1026, 0.6525], ["O", 0.8979, 0.6435, 0.7274], ["O", 0.1241, 0.6301, 0.4597], ["O", 0.6737, 0.8198, 0.8187], ["O", 0.8775, 0.8798, 0.774], ["O", 0.5135, 0.2963, 0.9449], ["O", 0.6399, 0.1181, 0.4638], ["Sc", 0.7825, 0.0104, 0.6166], ["O", 0.5496, 0.3712, 0.8636], ["O", 0.2743, 0.7621, 0.4895], ["O", 0.6462, 0.0925, 0.6489], ["Al", 0.598, 0.2333, 0.6734], ["O", 0.3818, 0.0917, 0.6961], ["O", 0.7314, 0.2255, 0.7049], ["Sc", 0.9042, 0.2225, 0.6901], ["O", 0.4968, 0.5913, 0.632], ["O", 0.499, 0.5533, 0.9141], ["O", 0.9861, 0.097, 0.8021], ["O", 0.8973, 0.8801, 0.4619], ["O", 0.7297, 0.7424, 0.4926], ["O", 0.1184, 0.8844, 0.6492], ["O", 0.1225, 0.1942, 0.952], ["O", 0.6179, 0.9105, 0.5988], ["O", 0.8217, 0.9446, 0.9719], ["Sc", 0.9126, 0.6451, 0.58], ["O", 0.2924, 0.2726, 0.8852], ["Sc", 0.5136, 0.9764, 0.6489], ["Sc", 0.7511, 0.2279, 0.7699], ["O", 0.2274, 0.251, 0.4963], ["Sc", 0.6279, 0.0047, 0.8537], ["O", 0.1787, 0.2725, 0.7629], ["O", 0.6423, 0.856, 0.7399], ["O", 0.7428, 0.7158, 0.6637], ["O", 0.7551, 0.2984, 0.9027], ["O", 0.5267, 0.8075, 0.6664], ["Sc", 0.9396, 0.4841, 0.7492], ["Al", 0.847, 0.4059, 0.9239], ["O", 0.7701, 0.7594, 0.9029], ["O", 0.0286, 0.7419, 0.5405], ["O", 0.9759, 0.4455, 0.4793], ["O", 0.3079, 0.7919, 0.7077], ["Sc", 0.4094, 0.412, 0.6501], ["O", 0.9762, 0.7012, 0.8443], ["O", 0.3977, 0.3355, 0.7796], ["Sc", 0.6158, 0.725, 0.6181], ["Sc", 0.6441, 0.6476, 0.9272], ["Sc", 0.1281, 0.3608, 0.9057], ["O", 0.6323, 0.6472, 0.9918], ["O", 0.0521, 0.3399, 0.564], ["O", 0.514, 0.5843, 0.8051]]}, "structure_after_r2scan": {"lattice_angstrom": [[11.361, 0.0, 0.0], [0.0, 11.361, 0.0], [0.0, 0.0, 32.012]], "sites_fractional": [["Ge", 0.9893, 0.9804, 0.4393], ["Ge", 0.2735, 0.2748, 0.4474], ["Ge", 0.0242, 0.5143, 0.4393], ["Ge", 0.2268, 0.7204, 0.4389], ["Ge", 0.5303, 0.0005, 0.45], ["Ge", 0.7314, 0.2205, 0.4484], ["Ge", 0.4901, 0.4727, 0.4436], ["Ge", 0.7759, 0.7726, 0.4438], ["Ge", 0.1366, 0.3745, 0.3984], ["Ge", 0.3782, 0.1168, 0.4076], ["Ge", 0.1262, 0.8691, 0.3968], ["Ge", 0.3822, 0.6176, 0.4004], ["Ge", 0.6266, 0.3611, 0.4012], ["Ge", 0.8746, 0.1263, 0.4009], ["Ge", 0.6322, 0.8756, 0.3994], ["Ge", 0.875, 0.6222, 0.4006], ["Ge", 0.0017, 0.2513, 0.356], ["Ge", 0.2537, 0.002, 0.3566], ["Ge", 0.9961, 0.7465, 0.3539], ["Ge", 0.2546, 0.5014, 0.3537], ["Ge", 0.4969, 0.2424, 0.3567], ["Ge", 0.7528, 0.0024, 0.3545], ["Ge", 0.5015, 0.7507, 0.356], ["Ge", 0.7466, 0.4959, 0.3566], ["Ge", 0.125, 0.125, 0.3105], ["Ge", 0.375, 0.375, 0.3105], ["Ge", 0.125, 0.625, 0.3105], ["Ge", 0.375, 0.875, 0.3105], ["Ge", 0.625, 0.125, 0.3105], ["Ge", 0.875, 0.375, 0.3105], ["Ge", 0.625, 0.625, 0.3105], ["Ge", 0.875, 0.875, 0.3105], ["Ge", 0.0, 0.0, 0.2662], ["Ge", 0.25, 0.25, 0.2662], ["Ge", 0.0, 0.5, 0.2662], ["Ge", 0.25, 0.75, 0.2662], ["Ge", 0.5, 0.0, 0.2662], ["Ge", 0.75, 0.25, 0.2662], ["Ge", 0.5, 0.5, 0.2662], ["Ge", 0.75, 0.75, 0.2662], ["Ge", 0.125, 0.375, 0.2218], ["Ge", 0.375, 0.125, 0.2218], ["Ge", 0.125, 0.875, 0.2218], ["Ge", 0.375, 0.625, 0.2218], ["Ge", 0.625, 0.375, 0.2218], ["Ge", 0.875, 0.125, 0.2218], ["Ge", 0.625, 0.875, 0.2218], ["Ge", 0.875, 0.625, 0.2218], ["Ge", 0.0, 0.25, 0.1774], ["Ge", 0.25, 0.0, 0.1774], ["Ge", 0.0, 0.75, 0.1774], ["Ge", 0.25, 0.5, 0.1774], ["Ge", 0.5, 0.25, 0.1774], ["Ge", 0.75, 0.0, 0.1774], ["Ge", 0.5, 0.75, 0.1774], ["Ge", 0.75, 0.5, 0.1774], ["Ge", 0.125, 0.125, 0.1331], ["Ge", 0.375, 0.375, 0.1331], ["Ge", 0.125, 0.625, 0.1331], ["Ge", 0.375, 0.875, 0.1331], ["Ge", 0.625, 0.125, 0.1331], ["Ge", 0.875, 0.375, 0.1331], ["Ge", 0.625, 0.625, 0.1331], ["Ge", 0.875, 0.875, 0.1331], ["Ge", 0.997, 0.004, 0.087], ["Ge", 0.2496, 0.2508, 0.0871], ["Ge", 0.9951, 0.5037, 0.0884], ["Ge", 0.2477, 0.7505, 0.0865], ["Ge", 0.4921, 0.0057, 0.0893], ["Ge", 0.753, 0.2536, 0.089], ["Ge", 0.4951, 0.5002, 0.0878], ["Ge", 0.7496, 0.753, 0.0878], ["Ge", 0.1181, 0.3752, 0.0455], ["Ge", 0.3724, 0.1265, 0.0397], ["Ge", 0.1173, 0.8766, 0.0418], ["Ge", 0.3737, 0.6238, 0.041], ["Ge", 0.6235, 0.3734, 0.0453], ["Ge", 0.8792, 0.1379, 0.0422], ["Ge", 0.6136, 0.8777, 0.0477], ["Ge", 0.8829, 0.6375, 0.0414], ["Ge", 0.0146, 0.2549, 0.9928], ["Ge", 0.2636, 0.976, 0.9983], ["Ge", 0.0244, 0.7393, 0.9907], ["Ge", 0.2192, 0.5147, 0.0013], ["Ge", 0.5308, 0.2256, 0.9988], ["Ge", 0.7292, 0.0192, 0.01], ["Ge", 0.4932, 0.7609, 0.9995], ["Ge", 0.7265, 0.5288, 0.0078], ["O", 0.8317, 0.5506, 0.8073], ["O", 0.3379, 0.4059, 0.5879], ["Sc", 0.208, 0.7733, 0.7688], ["Sc", 0.221, 0.935, 0.6907], ["Sc", 0.9175, 0.7257, 0.68], ["O", 0.452, 0.2231, 0.6403], ["O", 0.359, 0.8332, 0.7971], ["Al", 0.9835, 0.988, 0.6597], ["O", 0.3148, 0.9579, 0.6309], ["Sc", 0.1812, 0.8917, 0.5972], ["Sc", 0.3491, 0.8429, 0.9175], ["O", 0.0361, 0.7922, 0.7315], ["O", 0.98, 0.3194, 0.6562], ["O", 0.7941, 0.9533, 0.5567], ["Sc", 0.5055, 0.7355, 0.785], ["O", 0.7579, 0.0052, 0.8837], ["O", 0.8959, 0.2881, 0.7494], ["O", 0.4456, 0.9145, 0.8721], ["O", 0.0377, 0.223, 0.8714], ["Sc", 0.881, 0.1182, 0.8617], ["O", 0.9657, 0.6067, 0.636], ["Al", 0.4984, 0.5223, 0.8604], ["Sc", 0.2057, 0.357, 0.5509], ["Sc", 0.6523, 0.859, 0.542], ["O", 0.1295, 0.6272, 0.9811], ["O", 0.2392, 0.4291, 0.9551], ["Al", 0.972, 0.5282, 0.8468], ["O", 0.9936, 0.9834, 0.8919], ["Sc", 0.1734, 0.0882, 0.5317], ["O", 0.0797, 0.4785, 0.723], ["O", 0.5226, 0.6331, 0.7293], ["O", 0.6445, 0.365, 0.7831], ["O", 0.8175, 0.2597, 0.8266], ["Sc", 0.1407, 0.0856, 0.902], ["O", 0.7473, 0.4967, 0.9537], ["O", 0.8094, 0.5137, 0.5486], ["O", 0.2306, 0.3205, 0.6615], ["Sc", 0.0047, 0.9639, 0.7645], ["O", 0.6548, 0.567, 0.8669], ["O", 0.3552, 0.8509, 0.9885], ["O", 0.862, 0.8839, 0.6509], ["Al", 0.5928, 0.2549, 0.9028], ["O", 0.3599, 0.0913, 0.8095], ["Al", 0.2272, 0.5904, 0.8552], ["O", 0.7339, 0.7145, 0.5764], ["O", 0.1808, 0.9887, 0.75], ["O", 0.2148, 0.9598, 0.8648], ["Sc", 0.3691, 0.6433, 0.6871], ["O", 0.0545, 0.9989, 0.5699], ["O", 0.8888, 0.106, 0.6326], ["Sc", 0.397, 0.2491, 0.8394], ["O", 0.0255, 0.4395, 0.8026], ["O", 0.6303, 0.1149, 0.9815], ["Sc", 0.3796, 0.4046, 0.9195], ["O", 0.0462, 0.0192, 0.4888], ["O", 0.52, 0.3512, 0.6989], ["Sc", 0.8525, 0.8899, 0.9211], ["Sc", 0.281, 0.1359, 0.7548], ["Sc", 0.4945, 0.4455, 0.7537], ["O", 0.0819, 0.8354, 0.8076], ["O", 0.3418, 0.4916, 0.8632], ["O", 0.285, 0.9662, 0.544], ["O", 0.5667, 0.5219, 0.4869], ["O", 0.2056, 0.6095, 0.7993], ["Sc", 0.1026, 0.4546, 0.6635], ["Sc", 0.3813, 0.8283, 0.5311], ["O", 0.3359, 0.4953, 0.7219], ["O", 0.7879, 0.2667, 0.4955], ["Al", 0.3399, 0.9512, 0.8328], ["O", 0.9444, 0.0428, 0.7113], ["O", 0.6733, 0.0482, 0.7964], ["Al", 0.7056, 0.9037, 0.7808], ["O", 0.8751, 0.4522, 0.8796], ["Sc", 0.033, 0.2028, 0.6124], ["Sc", 0.7318, 0.4166, 0.8362], ["Sc", 0.949, 0.7173, 0.7797], ["O", 0.2531, 0.7434, 0.5699], ["Sc", 0.6591, 0.6022, 0.5287], ["Al", 0.6124, 0.7365, 0.7031], ["Sc", 0.948, 0.9127, 0.5313], ["O", 0.5168, 0.7138, 0.5524], ["O", 0.2047, 0.1907, 0.5827], ["O", 0.5147, 0.9177, 0.4977], ["Al", 0.1548, 0.6783, 0.5274], ["O", 0.2421, 0.5648, 0.6464], ["O", 0.1073, 0.5058, 0.8758], ["Sc", 0.7626, 0.6952, 0.8473], ["O", 0.5331, 0.1456, 0.8714], ["Sc", 0.2116, 0.4396, 0.7653], ["Sc", 0.2837, 0.1592, 0.6421], ["Sc", 0.8924, 0.3715, 0.5269], ["Sc", 0.3206, 0.5777, 0.5914], ["O", 0.2369, 0.7278, 0.8833], ["Sc", 0.0851, 0.8264, 0.8697], ["O", 0.5072, 0.7705, 0.9437], ["O", 0.2432, 0.9857, 0.9435], ["O", 0.374, 0.3849, 0.4647], ["O", 0.1867, 0.5357, 0.5442], ["O", 0.9986, 0.789, 0.9401], ["Sc", 0.0106, 0.2555, 0.8016], ["O", 0.9588, 0.3578, 0.9546], ["O", 0.1156, 0.0871, 0.6546], ["O", 0.8774, 0.6261, 0.73], ["O", 0.1124, 0.6309, 0.4632], ["O", 0.6392, 0.8157, 0.8223], ["O", 0.8499, 0.8568, 0.7833], ["O", 0.5007, 0.2852, 0.948], ["O", 0.6303, 0.1107, 0.4661], ["Sc", 0.7529, 0.9886, 0.6209], ["O", 0.5321, 0.3646, 0.8674], ["O", 0.2616, 0.7578, 0.4915], ["O", 0.62, 0.0705, 0.6561], ["Al", 0.5756, 0.2151, 0.677], ["O", 0.3476, 0.0748, 0.699], ["O", 0.7111, 0.2145, 0.7071], ["Sc", 0.885, 0.2051, 0.6924], ["O", 0.4669, 0.5806, 0.6327], ["O", 0.4852, 0.5442, 0.9181], ["O", 0.9585, 0.0848, 0.8063], ["O", 0.8852, 0.8771, 0.4639], ["O", 0.7175, 0.7395, 0.4937], ["O", 0.0893, 0.8673, 0.6508], ["O", 0.1083, 0.1871, 0.9564], ["O", 0.5901, 0.8996, 0.6004], ["O", 0.8121, 0.9347, 0.9763], ["Sc", 0.8948, 0.6403, 0.5813], ["O", 0.275, 0.2697, 0.8881], ["Sc", 0.484, 0.9616, 0.6492], ["Sc", 0.7297, 0.2168, 0.772], ["O", 0.2164, 0.2405, 0.4975], ["Sc", 0.6046, 0.9935, 0.8559], ["O", 0.1592, 0.2579, 0.7689], ["O", 0.6214, 0.8401, 0.7422], ["O", 0.7145, 0.699, 0.6654], ["O", 0.7414, 0.2754, 0.9098], ["O", 0.5, 0.7941, 0.6683], ["Sc", 0.9195, 0.4672, 0.7513], ["Al", 0.8301, 0.3912, 0.9262], ["O", 0.7521, 0.7522, 0.9045], ["O", 0.0151, 0.7439, 0.5435], ["O", 0.9812, 0.4405, 0.483], ["O", 0.283, 0.7785, 0.7116], ["Sc", 0.3906, 0.3949, 0.6538], ["O", 0.9556, 0.6893, 0.849], ["O", 0.3757, 0.3371, 0.7852], ["Sc", 0.5904, 0.7119, 0.6189], ["Sc", 0.6306, 0.6377, 0.9293], ["Sc", 0.1146, 0.3504, 0.9077], ["O", 0.626, 0.6439, 0.9951], ["O", 0.0243, 0.3202, 0.5637], ["O", 0.4965, 0.5765, 0.8081]]}, "definitions": "The barrier for holes is the channel's valence edge less the insulator's, and that for electrons is the insulator's conduction edge less the channel's. By our own rule, the glass's valence edge passes over one filled level for every 20 anions, which in oxides usually puts it 0.2 to 0.7 eV under the highest, and with nitrogen can put it further. Its conduction edge passes over up to as many empty levels that are spread over fewer than ten atoms.", "run_times": ["r²SCAN and HSE06 on the channel's crystal in our DFT code (8 atoms): 44 s on 16 vCPUs (Intel Xeon).", "melt, quench and vibrations of the glass with PET-MAD, 6 runs (110 atoms): 2,242 to 2,596 s each on 4 vCPUs (AMD EPYC).", "r²SCAN relaxation of the glass in our DFT code, 6 runs (110 atoms): 73 to 520 s each on 16 vCPUs (AMD EPYC, Intel Xeon).", "levels of the glass in our DFT code, once with HSE06 and twice with dielectric-dependent PBE0, 6 runs (110 atoms): 226 to 497 s each on 16 vCPUs (AMD EPYC, Intel Xeon).", "melt and quench of the insulator on the channel with PET-MAD, 10 runs (239 atoms): 478 to 1,425 s each on 16 vCPUs (AMD EPYC, Intel Xeon).", "r²SCAN relaxation of the stack in our DFT code, 10 runs (239 atoms): 214 to 675 s each on 16 vCPUs (AMD EPYC, Intel Xeon)."]}